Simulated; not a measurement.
{"formula": "Ag2Au3S3", "space_group": "C2", "property": "electric field gradients and quadrupole couplings", "method": {"name": "r²SCAN+rVV10", "program": "dft", "known_error": "These runs use's own PAW data, which differ from the ground state's."}, "notes": ["The gradients are for atoms at rest. Vzz is the tensor's principal value of largest size. A coupling is the size of eQVzz/h, for the isotope's tabulated quadrupole moment Q (Stone, IAEA, INDC(NDS)-0833, 2021). A site's number counts its element's sites in the structure's order.", "Spin–orbit coupling is left out, which can move the gradients at and beside Au. In our tests it moved some heavy elements' by next to nothing, and Bi's in Bi₂Se₃ by over half."], "caution": "Some of these results are doubtful; see the notes after them.", "values": {"sites": {"Ag": {"Vzz_1e21_V_per_m2": -6.67, "asymmetry": 1.0}, "Au1": {"Vzz_1e21_V_per_m2": -48.3, "asymmetry": 0.02, "Vzz_axis": "towards a neighbouring S", "isotope": "197Au", "quadrupole_coupling_size_MHz": 639, "highest_NQR_line_MHz": 319}, "Au2": {"Vzz_1e21_V_per_m2": -39.9, "asymmetry": 0.07, "Vzz_axis": "towards a neighbouring S", "isotope": "197Au", "quadrupole_coupling_size_MHz": 528, "highest_NQR_line_MHz": 264}, "S1": {"Vzz_1e21_V_per_m2": 6.12, "asymmetry": 0.1, "isotope": "33S", "quadrupole_coupling_size_MHz": 10.3, "highest_NQR_line_MHz": 5.15}, "S2": {"Vzz_1e21_V_per_m2": -4.88, "asymmetry": 0.56, "isotope": "33S", "quadrupole_coupling_size_MHz": 8.19, "highest_NQR_line_MHz": 4.3}}}, "structure": {"cell": {"a": 9.759, "b": 7.425, "c": 4.895, "beta": 81.28}, "sites": [["Ag", "4c", 0.1882, 0, 0.6306], ["Au", "2a", 0, 0.232, 0], ["Au", "4c", 0.1358, 0.7026, 0.1004], ["S", "2b", 0, 0.7986, 0.5], ["S", "4c", 0.1791, 0.227, 0.2565]], "relaxed_in": "r²SCAN+rVV10", "starting_structure": "a calculated one from the Alexandria database"}, "ground_state": {"method": "r²SCAN+rVV10", "program": "dft", "energy_above_hull_meV_per_atom": 123, "magnetic_order": "none"}, "notes_on_the_results": {"notes": ["By Löwdin's projections in the DFT code, Au1's d orbitals hold 9.64 electrons, and dxy + dx²−y² − (dxz + dyz)/2 − dz² is +0.27, with z along the axis of Vzz; Au2's d orbitals hold 9.64 electrons, and dxy + dx²−y² − (dxz + dyz)/2 − dz² is +0.25, with z along the axis of Vzz. These counts move charge from anions to cations, so they compare only between sites with like neighbours, and to about 0.03 electron. A positive imbalance makes Vzz more positive, but uneven p orbitals, which aren't counted, often outweigh it.", "The gradient at Au1 and Au2 is less sure than the known error says. Those of linear gold(I) were 11 to 38% too small, and those of square-planar gold(III) up to 1.9 mm/s off, most of all where the measured one is near zero.", "At Ag, S1 and S2, a coarser mesh of k-points may change the gradient by up to a quarter, or by 0.04 × 10²¹ V/m² where it is small.", "Where the asymmetry is near 1, Vzz's sign and axis say little.", "The remaining notes are on the crystal's structure and ground state.", "The crystal's relaxation moved far from the starting structure."]}, "run_times": {"this_property": ["r²SCAN+rVV10 single point with electric field gradients (8 atoms, 2,548 k-points): 50 s on 16 vCPUs (Intel Xeon).", "r²SCAN+rVV10 single point with electric field gradients on a coarser k-mesh as a check (8 atoms, 1,176 k-points): 3.0 min on 4 vCPUs (Intel Xeon).", "r²SCAN+rVV10 single point (8 atoms, 512 k-points): 22 s on 16 vCPUs (AMD EPYC).", "Together these used 31 vCPU-minutes."]}}